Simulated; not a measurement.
{"formula": "K2PbO3", "space_group": "P6_3/mcm", "property": "electronic permittivity and Born charges", "method": {"name": "HSE06 perturbation theory, with the ions held, on the structure from r²SCAN", "program": "dft", "known_error": "In our tests of HSE06 on 19 crystals without moments, the electronic permittivity was typically 2% from the measured one, and at worst 35% too low."}, "notes": ["The indices and the reflectance, at normal incidence, hold well below the gap and above the vibrations, and the polarisability is by Clausius and Mossotti's relation. A single permittivity is a mean over directions, and the single index and the reflectance follow from the mean electronic permittivity. The principal indices are listed lowest first, and the birefringence is their spread.", "Tensors have x along a and y in the plane of a and b, and a Born tensor is that of the atom at its site's listed position, with a row for each direction of the field. An element's sites are numbered in the structure's order.", "The structure's stability wasn't tested in HSE06.", "The values leave out spin–orbit coupling.", "The remaining notes are on the crystal's structure and ground state.", "The measured crystal that matches it was made under high pressure, and may be only metastable at normal pressure.", "The gap in r²SCAN is typically 20 to 30% too narrow, by our tests."], "caution": "The crystal's structure or ground state is in some doubt; see the notes after the results.", "structure": {"cell": {"a": 6.014, "c": 12.405}, "sites": [["K", "2b", 0, 0, 0], ["K", "6g", 0.3113, 0, 0.25], ["Pb", "4d", "1/3", "2/3", 0], ["O", "12k", 0.3867, 0, 0.6001]], "relaxed_in": "r²SCAN", "starting_structure": "a measured one from the Crystallography Open Database"}, "values": {"electronic_permittivity": 3.81, "refractive_index": 1.95, "principal_refractive_indices": [1.799, 2.022, 2.022], "birefringence": 0.223, "reflectance_below_the_gap": 0.104, "electronic_polarisability_Å3_per_formula_unit": 11.2, "electronic_permittivity_tensor": [[4.09, 0, 0], [0, 4.09, 0], [0, 0, 3.24]], "born_charges_e": [{"site": "K1", "mean": 1.08, "tensor": [[1.26, 0, 0], [0, 1.26, 0], [0, 0, 0.73]]}, {"site": "K2", "mean": 1.25, "tensor": [[0.95, 0, 0], [0, 1.13, 0], [0, 0, 1.65]]}, {"site": "Pb", "mean": 3.95, "tensor": [[4.71, 0, 0], [0, 4.71, 0], [0, 0, 2.42]]}, {"site": "O", "mean": -2.12, "tensor": [[-1.74, 0, 0.06], [0, -2.86, 0], [0.2, 0, -1.76]]}]}, "ground_state": {"method": "r²SCAN", "program": "dft", "energy_above_hull_meV_per_atom": 0, "magnetic_order": "none"}, "notes_on_the_results": {"notes": ["The remaining notes are on the crystal's structure and ground state.", "Learned potentials relaxed some other structures of this formula and put them higher, and DFT didn't calculate them, so one may still be lower."]}, "run_times": {"this_property": ["HSE06 single point (24 atoms, 18 k-points): 18 s on 16 vCPUs (AMD EPYC).", "HSE06 DFPT permittivity and Born charges with their ground state (24 atoms, 18 k-points, further k-points of its own for the field's response): 86 s on 32 vCPUs (AMD EPYC).", "Together these used 51 vCPU-minutes."]}}